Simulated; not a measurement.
{"formula": "Cu5GeP", "space_group": "P4/mmm", "property": "orbital make-up of the electronic states", "method": {"name": "r²SCAN, with Löwdin's projections of the states", "program": "our DFT code", "known_error": "In our tests on 61 crystals, our DFT code and VASP agreed within 0.05 eV on a centre and 1 point on a share nine times in ten, but another choice of orbitals often changes a share by 10 to 60% of itself, and typically moves a centre by 0.1 eV, or by 0.3 for an early metal's d and 0.7 for a metal's p."}, "notes": ["Our DFT code projects the states on free atoms' orbitals, made orthogonal by Löwdin's method, and our own script averages over energy, so counts and shares are approximate.", "A shell's centre is the mean energy of the middle 80% of its filled states, over all its element's atoms, and its marks are the means around their 10% and 90% points. Its count includes its share of the bonds, so a formally empty shell has one too.", "Energies are from the Fermi level, and states are counted down to −12 eV, or −17 for Ge 4s, Ge 4p and P 3p. A shell may have gaps between its marks, so its centre is a mean and needn't be a level. Weight in a distant band can pull a mark far out, and the centre too.", "Densities of states are of both spins, and are converged to about 5%, except beside narrow peaks and in dips. Those at the Fermi level are averaged over about 0.1 eV, so beside a steep edge they take in its tail.", "The rest of the states lies in shells that aren't named, such as most elements' outer s, or in no orbital, as between the atoms. Most metals' empty p shells aren't projected on, so their neighbours' counts and shares take in part of that weight."], "structure": {"cell": {"a": 3.868, "c": 6.021}, "sites": [["Cu", "1a", 0, 0, 0], ["Cu", "4i", 0, 0.5, 0.2812], ["Ge", "1c", 0.5, 0.5, 0], ["P", "1b", 0, 0, 0.5]], "relaxed_in": "r²SCAN", "starting_structure": "a calculated one from the Alexandria database"}, "values": {"filled_shells": {"Cu 3d": {"electrons_per_atom": 9.7, "centre_eV": -3.48, "lower_mark_eV": -5.0, "upper_mark_eV": -2.3}, "Ge 4s": {"electrons_per_atom": 1.6, "centre_eV": -9.28, "lower_mark_eV": -11.1, "upper_mark_eV": -2.1}, "Ge 4p": {"electrons_per_atom": 3.6, "centre_eV": -4.04, "lower_mark_eV": -7.1, "upper_mark_eV": -0.7}, "P 3p": {"electrons_per_atom": 4.3, "centre_eV": -5.0, "lower_mark_eV": -7.3, "upper_mark_eV": -0.9}}, "states_at_the_fermi_level_per_eV_per_atom": 0.26, "mean_states_per_eV_per_atom_in_ranges_from_the_fermi_level": {"−1.5 to 0 eV": 0.41, "−0.3 to 0 eV": 0.28, "0 to 0.3 eV": 0.24, "0 to 1.5 eV": 0.19}, "shares_at_the_fermi_level_percent": {"Cu 3d": 33, "Ge 4p": 25, "P 3p": 22, "Ge 4s": 4, "the rest": 15}, "states_at_the_fermi_level_per_eV_per_atom_of_its_element": {"Cu 3d": 0.12, "Ge 4s": 0.075, "Ge 4p": 0.46, "P 3p": 0.4}}, "ground_state": {"method": "r²SCAN", "program": "our DFT code", "energy_above_hull_meV_per_atom": 34, "magnetic_order": "none"}, "notes_on_the_results": {"notes": ["Within 1.5 eV of the Fermi level the density of states, per eV and atom and averaged over about 0.1 eV, is highest (0.56) at −1.35 eV. Within 1.5 eV of the Fermi level it is lowest (0.15) at +1.25 eV."]}, "run_times": {"this_property": ["Our DFT code, r²SCAN single point with density of states (7 atoms, 486 k-points, 3,179-point k-mesh for the density of states): 39 s on 4 vCPUs (AMD EPYC)."]}}